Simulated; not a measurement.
{"formula": "Li2HfAl9", "space_group": "P4/mmm", "property": "Bader charges", "method": {"name": "r²SCAN, with Bader's analysis of the density", "program": "our DFT code", "known_error": "In our tests on over 100 crystals, our DFT code's and VASP's mean charges of an element differed by 0.01 e in the median, and by about 0.3 e at most, in perchlorates, where our DFT code's match a calculation with all the electrons."}, "notes": ["Sites are numbered by element in the order of the structure's list, and are given only where an element's atoms differ by 0.05 e or more.", "A Bader charge is not an oxidation state: in a salt it's usually smaller, and in an alloy it also counts how the atoms share the space.", "Our own script averages the atoms' charges, and gives any maximum of the density on a bond between two like atoms of a non-metal or metalloid to those atoms.", "Electrons between the atoms, as in an electride, count as an atom's unless the density has a maximum there.", "The values leave out spin–orbit coupling."], "values": {"mean_charges_e": {"Li": 0.85, "Hf": 0.71, "Al": -0.27}, "charges_of_unlike_sites_e": {"Al1": -0.26, "Al2": -0.21, "Al3": -0.42, "Al4": -0.22}, "mean_basin_volumes_Å3": {"Li": 3.3, "Hf": 17.0, "Al": 19.0}}, "structure": {"cell": {"a": 4.004, "c": 12.153}, "sites": [["Li", "2g", 0, 0, 0.3366], ["Hf", "1a", 0, 0, 0], ["Al", "1c", 0.5, 0.5, 0], ["Al", "2e", 0, 0.5, 0.5], ["Al", "2h", 0.5, 0.5, 0.3351], ["Al", "4i", 0, 0.5, 0.1731]], "relaxed_in": "r²SCAN", "starting_structure": "a calculated one from the Alexandria database"}, "ground_state": {"method": "r²SCAN", "program": "our DFT code", "energy_above_hull_meV_per_atom": 4, "magnetic_order": "none"}, "run_times": {"this_property": ["Our DFT code, r²SCAN single point with Bader charges (12 atoms, 486 k-points): 37 s on 4 vCPUs (Intel Xeon)."]}}